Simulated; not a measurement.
{"formula": "YRuRhB2", "space_group": "I-4m2", "property": "Mössbauer parameters", "of": {"nucleus": "99Ru"}, "method": {"name": "r²SCAN", "program": "dft", "known_error": "In our tests its isomer shifts missed 11 measured ones by 0.06 mm/s on average, of a range of 1.9."}, "notes": ["The parameters are for atoms at rest. Velocities are for the γ ray of 89.4 keV. The coupling is eQVzz, for the excited level's tabulated quadrupole moment Q of +231 mb (Stone, IAEA, INDC(NDS)-0833, 2021).", "The isomer shift is against Ru metal, from the density at the nucleus by a straight line that is fitted to the measured shifts of 11 sites. Four of those are complex ions, which we calculated in salts of our own choice. We haven't compared this nucleus's calculated couplings with measured ones."], "values": {"sites": {"Ru": {"isomer_shift_mm_per_s": -0.1, "quadrupole_coupling_mm_per_s": 0.9, "Vzz_1e21_V_per_m2": 11.7, "asymmetry": 0, "Vzz_axis": "along c"}}}, "structure": {"cell": {"a": 3.886, "c": 9.383}, "sites": [["Y", "2a", 0, 0, 0], ["Ru", "2c", 0, 0.5, 0.25], ["Rh", "2d", 0, 0.5, 0.75], ["B", "4e", 0, 0, 0.3393]], "relaxed_in": "r²SCAN", "starting_structure": "a calculated one from the Alexandria database"}, "ground_state": {"method": "r²SCAN", "program": "dft", "energy_above_hull_meV_per_atom": 39, "magnetic_order": "none"}, "notes_on_the_results": {"notes": ["By Löwdin's projections, Ru's d orbitals hold 7.30 electrons, and dxy + dx²−y² − (dxz + dyz)/2 − dz² is −0.22, with z along the axis of Vzz. These counts move charge from anions to cations, so they compare only between sites with like neighbours, and to about 0.03 electron. A positive imbalance makes Vzz more positive, but uneven p orbitals, which aren't counted, often outweigh it."]}, "run_times": {"this_property": ["r²SCAN single point with electric field gradients, 2 runs (5 atoms): 15 s (3,087 k-points) and 23 s (5,400 k-points) on 4 vCPUs (AMD EPYC).", "r²SCAN single point (5 atoms, 1,600 k-points): 14 s on 4 vCPUs (AMD EPYC).", "Together these used 3.5 vCPU-minutes."]}}